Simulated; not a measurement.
{"formula": "Na2LaCeTi4O12", "space_group": "C2", "property": "Bader charges", "method": {"name": "r²SCAN+U (U = 1 eV on Ce and 1.4 eV on Ti), with Bader's analysis of the density", "program": "our DFT code", "known_error": "In our tests on over 100 crystals, our DFT code's and VASP's mean charges of an element differed by 0.01 e in the median, and by about 0.3 e at most, in perchlorates, where our DFT code's match a calculation with all the electrons."}, "notes": ["A Bader charge is not an oxidation state: in a salt it's usually smaller, and in an alloy it also counts how the atoms share the space.", "Our own script averages the atoms' charges, and gives any maximum of the density on a bond between two like atoms of a non-metal or metalloid to those atoms.", "The remaining notes are on the crystal's structure and ground state.", "In our tests on UO₂, CeO₂ and CeF₃, the gap in r²SCAN+U was about 1 to 3 eV too narrow (against the measured gaps in Chen and Kaltsoyannis, J. Phys. Chem. C 126, 11426, 2022; Lukens et al., Chemical Science, 2023; and Itoh et al., Journal of Luminescence, 2009).", "r²SCAN+U can choose the wrong magnetic order, or give one to a crystal that really has none."], "caution": "The crystal's structure or ground state is in some doubt; see the notes after the results.", "values": {"mean_charges_e": {"Na": 0.89, "La": 2.16, "Ce": 2.17, "Ti": 2.38, "O": -1.3}, "mean_basin_volumes_Å3": {"Na": 8.1, "La": 17.2, "Ce": 16.7, "Ti": 6.6, "O": 12.7}}, "structure": {"cell": {"a": 9.425, "b": 5.464, "c": 9.463, "beta": 109.56}, "sites": [["Na", "4c", 0.2502, 0, 0.2487], ["La", "2a", 0, 0.5007, 0], ["Ce", "2b", 0, -0.0004, 0.5], ["Ti", "4c", 0.1257, 0.0009, 0.8744], ["Ti", "4c", 0.1267, 0.4992, 0.3764], ["O", "2a", 0, 0.9442, 0], ["O", "2b", 0, 0.4368, 0.5], ["O", "4c", 0, 0.28, 0.7789], ["O", "4c", -0.0002, 0.7803, 0.7191], ["O", "4c", 0.2492, 0.0568, 0.7487], ["O", "4c", 0.2497, 0.7199, 0.5293], ["O", "4c", 0.2494, 0.7234, 0.9725]], "relaxed_in": "r²SCAN+U (U = 1 eV on Ce and 1.4 eV on Ti)", "starting_structure": "a calculated one from the Materials Project"}, "ground_state": {"method": "r²SCAN+U", "program": "our DFT code", "energy_above_hull_meV_per_atom": 14, "magnetic_order": "ferromagnetic", "kind_of_order_is_decided_in_this_method": false}, "notes_on_the_results": {"notes": ["The remaining notes are on the crystal's structure and ground state.", "The magnetic order is undecided, since the lowest states are too close to rank with confidence."]}, "run_times": {"this_property": ["Our DFT code, r²SCAN+U single point with Bader charges (20 atoms, 196 k-points, spin-polarised): 32 s on 16 vCPUs (AMD EPYC)."]}}